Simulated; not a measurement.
{"formula": "C10H10F3NO7", "space_group": "P-1", "property": "band gap", "method": {"name": "HSE06, without phonons or spin–orbit coupling, but for the values that name the coupling", "program": "dft", "known_error": "In our tests on crystals of molecules or rare-gas atoms, HSE06's gap was 2 to 4.6 eV narrower than our G₀W₀'s and 3.8 narrower than one measured band gap, though 0.3 above one edge of absorption."}, "notes": ["HSE06's band edges were sought on its k-mesh, at points where the ground state's bands lie at or near their edges, and where its own levels pointed to a narrower gap. So a place that symmetry doesn't fix is usually taken from those bands, and is only rough.", "Coordinates of k are in the reciprocal axes of the conventional cell."], "structure": {"cell": {"a": 5.011, "b": 7.076, "c": 16.242, "alpha": 99.56, "beta": 96.36, "gamma": 96.09}, "sites": [["C", "2i", 0.0521, 0.2461, 0.1352], ["C", "2i", 0.1167, 0.5572, 0.6174], ["C", "2i", 0.1452, 0.4343, 0.6854], ["C", "2i", 0.1702, 0.551, 0.7735], ["C", "2i", 0.3584, 0.1226, 0.6885], ["C", "2i", 0.3735, 0.3216, 0.57], ["C", "2i", 0.3824, 0.3241, 0.6647], ["C", "2i", 0.405, 0.8073, 0.1707], ["C", "2i", 0.4217, 0.9934, 0.3432], ["C", "2i", 0.4219, 0.7694, 0.0753], ["H", "2i", 0.0364, 0.338, 0.088], ["H", "2i", -0.0437, 0.3348, 0.6756], ["H", "2i", 0.1154, 0.8704, 0.8787], ["H", "2i", 0.246, 0.1917, 0.1389], ["H", "2i", 0.1646, 0.0406, 0.6582], ["H", "2i", 0.1834, 0.1474, 0.803], ["H", "2i", 0.2409, 0.1985, 0.5317], ["H", "2i", 0.2584, 0.2195, 0.3339], ["H", "2i", 0.4318, 0.5905, 0.301], ["H", "2i", 0.4307, 0.6687, 0.4523], ["O", "2i", -0.0129, 0.6917, 0.6142], ["O", "2i", 0.0467, 0.3589, 0.2174], ["O", "2i", 0.1816, 0.7898, 0.1948], ["O", "2i", 0.2571, 0.4956, 0.5561], ["O", "2i", 0.2816, 0.9448, 0.3944], ["O", "2i", 0.3585, 0.5591, 0.8278], ["O", "2i", 0.409, 0.1538, 0.3118], ["N", "2i", 0.3616, 0.1359, 0.7791], ["F", "2i", 0.2883, 0.598, 0.0394], ["F", "2i", 0.3048, 0.9045, 0.0403], ["F", "2i", 0.3227, 0.2235, 0.9424]], "relaxed_in": "r²SCAN+rVV10", "starting_structure": "a measured one from the Crystallography Open Database"}, "values": {"band_gap_eV": 6.32, "gap_type": "indirect, but nearly direct", "valence_top_at": "near k = (0.12, −0.11, 0.14)", "conduction_bottom_at": "zone-boundary point k = (0, 0, 0.5)", "least_direct_gap_eV": 6.33, "least_direct_gap_at": "near k = (−0.04, 0.06, 0.47)", "band_gap_with_spin_orbit_eV": 6.32}, "ground_state": {"method": "r²SCAN+rVV10", "program": "dft", "energy_above_hull_meV_per_atom": 225, "band_gap_eV": 5.02, "magnetic_order": "none"}, "notes_on_the_results": {"notes": ["At their nearest, the two edges' k-points lie 0.23 Å⁻¹ apart.", "Spin–orbit coupling doesn't change the gap in r²SCAN on this structure, and so is taken not to change HSE06's.", "The remaining notes are on the crystal's structure and ground state.", "Its volume ends 10% smaller than in the measured structure from which it began. The calculation leaves out thermal and zero-point expansion."]}, "run_times": {"this_property": ["HSE06 single point with band energies (62 atoms, 12 k-points, bands at 8 k-points): 33 s on 16 vCPUs (AMD EPYC).", "r²SCAN single point, 2 runs (62 atoms): 5 s (24 k-points) and 24 s (80 k-points) on 16 vCPUs (AMD EPYC).", "r²SCAN single point with band energies, 3 runs (62 atoms, 24 k-points): from 11 s (bands at 15 k-points) to 18 s (bands at 53 k-points) on 16 vCPUs (AMD EPYC), summing to 42 s.", "r²SCAN+SOC single point with band energies (62 atoms, 24 k-points, with a search for the band edges over many further k-points): 30 s on 16 vCPUs (Intel Xeon).", "Together these used 36 vCPU-minutes.", "Of these, the runs added for a study of the band edges with spin–orbit coupling (methods run: r²SCAN, r²SCAN+SOC) used 27 vCPU-minutes.", "A calculation may also rest on runs that weren't added for it."]}}